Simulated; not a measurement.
{"material": "amorphous SiO₂/largely crystalline HfO₂ with an oxide layer of 75% Y and 25% Sc", "family": "dipole layers between amorphous silica and largely crystalline hafnia", "design": {"dopant": "Y", "codopant": "Sc", "share": 25}, "added_cations_1e14_per_cm2": {"Sc": 1.81, "Y": 5.44}, "method": "Learned potentials made this structure. NEP89 quenched the two films, and PET-MAD relaxed them, and then, with every mass set to 25 u, melted the middle of the stack at 5000 K, held it at 3200 K for 4.5 ps, cooled it to 1400 K in 9 ps and then to 100 K, and relaxed it. r²SCAN at 500 eV (PAW, Γ point, dipole correction) then relaxed it for up to 12 steps, towards 0.12 eV/Å. Atoms tagged 0 stayed where the potentials put them, and those tagged 2 moved as one body. The undoped stacks' and crystalline oxides' values were calculated beforehand in the DFT code, with the same PAW files. A threshold shift is the vacuum step of a blank, which is the same stack with a layer of HfO₂, less this stack's.", "check_against_measurements": "This method missed its check: for six elements, differences between mean shifts were 0.32 V off, where 0.25 was allowed and predicting no change gives 0.44. That supports a large change's direction, and not its size. The other quantities are unchecked. Measured with Sc alone, in other stacks: −0.05 V for a whole film of its oxide, with fixed charge taken out (Adachi et al., ECS Transactions 11(4), 157, 2007). Measured with Y alone, in other stacks: −0.14 V for 0.1 nm of its oxide, and −0.22 V for 0.7 nm (Zheng et al., IEEE Transactions on Electron Devices, 2022).", "limits": "There is no silicon channel, gate metal or fixed charge, and the layer was put at the interface by hand. The potentials have no explicit long-range electrostatics. PET-MAD's energies favour large dipoles more than r²SCAN's do, so it probably exaggerates differences between layers. The slab's free faces can set its gap. The melt's height is fixed by an assumed volume for each oxide, which the added thickness mostly repeats.", "note": "This is one small glass. Its step scatters from glass to glass by 0.6 to 1.2 V, depending on the layer, so only the mean of many is a prediction. A state's shares are as the DFT code divides it among the atoms, and another division would give other shares.", "zero_of_the_shifts": "The blank only adds HfO₂ to HfO₂, which should shift nothing, yet its vacuum step lies 0.26 ± 0.05 V from that of the stack with no layer, for an unknown cause. So the zero of these shifts is unsure by about that much, and those from the blank were mostly more negative than the measured ones.", "threshold_shift_of_all_cells_V": {"mean": -0.371, "standard_error": 0.071, "cells": 128, "mean_from_the_stack_with_no_layer": -0.106}, "r2SCAN": {"vacuum_step_hafnia_less_silica_eV": 0.757, "slab_gap_eV": 2.641, "highest_filled_state_shares": {"O": 0.95, "Si": 0.0, "Hf": 0.05, "Y": 0.0, "Sc": 0.0}, "lowest_empty_state_shares": {"O": 0.56, "Si": 0.4, "Hf": 0.0, "Y": 0.04, "Sc": 0.0}, "threshold_shift_V": -2.25, "largest_force_left_eV_per_angstrom": 0.979, "dopants": {"Sc": {"effective_coordination_number": 4.45, "oxygen_bond_angstrom": 2.057, "share_of_its_oxygens_on_Si": 0.6, "share_of_its_oxygens_on_Hf": 0.6}, "Y": {"effective_coordination_number": 4.9, "oxygen_bond_angstrom": 2.257, "share_of_its_oxygens_on_Si": 0.45, "share_of_its_oxygens_on_Hf": 0.55}}, "Si_O_Si_bridges": 40, "oxygens_on_one_Si": 15, "O_O_bonds": 0}, "HSE06_on_that_structure": {"vacuum_step_hafnia_less_silica_eV": 0.72, "slab_gap_eV": 3.641}, "structure_from_the_learned_potentials": {"cell_angstrom": [10.5, 10.5, 29.0], "elements": "O Si Si O O Si Si O O Si O O Si O O O O O Si O O O O O O O O O Si O O Si O O O Si Si O O O Si O O O Si O O Si O O Si Si Si O Si O O O O Si O O Si Si Si O Si Si O O O O Hf Hf O Hf Hf O O O Hf Hf O O O O O O O O O O Hf O O O Hf Hf Hf O O O O O O Hf O Hf O O O O O O O O O Hf Hf Hf O O O Hf O O O Hf O O Hf Hf Hf O O Hf O O Hf O O Hf O Hf Y O O O O O O O Sc Y O Y O Y Y Y O O Sc O", "tags": "10001011111010010011000010101010111011110000100001011100011010100010011012111211221212221212222112122111222112121122222121111112121121222211112211111111111111111111", "positions_angstrom": [[10.199, 10.489, 9.959], [2.773, 7.508, 6.036], [5.548, 6.995, 6.84], [3.584, 1.217, 7.781], [2.76, 1.546, 10.494], [3.217, 6.475, 8.547], [9.814, 5.508, 10.538], [3.997, 2.816, 12.598], [4.227, 10.024, 9.638], [4.225, 10.034, 14.033], [7.592, 2.697, 9.57], [2.497, 7.604, 7.636], [2.956, 1.647, 12.122], [8.548, 8.969, 5.878], [0.393, 4.509, 6.615], [8.506, 9.069, 11.587], [6.854, 7.806, 7.352], [10.115, 5.268, 8.978], [3.873, 1.04, 9.37], [2.324, 8.232, 11.944], [9.142, 8.653, 8.449], [6.147, 5.694, 6.079], [2.276, 0.732, 5.649], [8.913, 0.657, 7.416], [0.653, 6.096, 11.251], [10.33, 0.14, 5.271], [1.543, 1.824, 12.854], [8.212, 4.478, 7.322], [8.806, 10.424, 10.792], [4.796, 1.503, 5.499], [9.394, 4.046, 11.202], [2.027, 4.667, 6.569], [3.005, 6.682, 10.14], [8.848, 1.348, 11.565], [5.119, 2.031, 9.732], [0.05, 9.358, 8.869], [5.805, 3.442, 9.48], [3.665, 0.226, 12.612], [5.412, 9.123, 13.364], [7.578, 7.073, 13.12], [6.69, 4.342, 6.779], [7.545, 0.778, 5.155], [4.416, 7.71, 5.884], [2.776, 3.269, 6.159], [3.289, 7.386, 14.967], [5.593, 3.934, 7.922], [2.401, 5.958, 5.601], [9.656, 5.201, 7.431], [9.346, 6.672, 6.82], [5.385, 2.933, 16.211], [8.824, 0.057, 5.884], [1.239, 2.095, 14.469], [7.653, 7.634, 11.577], [0.839, 8.2, 9.689], [1.202, 10.078, 5.976], [2.55, 5.073, 8.057], [4.798, 6.534, 8.201], [6.205, 7.74, 10.958], [1.053, 3.676, 14.651], [6.364, 1.635, 5.912], [5.525, 4.518, 10.588], [6.475, 1.238, 7.494], [8.29, 2.821, 11.212], [3.366, 1.736, 6.266], [7.773, 1.135, 8.478], [0.888, 9.844, 7.567], [1.614, 7.378, 10.843], [8.456, 7.984, 7.144], [6.737, 3.186, 5.667], [10.491, 1.167, 14.868], [7.612, 0.106, 9.679], [1.851, 8.677, 5.383], [4.665, 4.732, 19.103], [4.559, 2.26, 23.419], [4.859, 7.122, 15.292], [8.039, 4.395, 19.622], [0.944, 0.436, 19.097], [2.808, 1.111, 23.843], [1.959, 1.906, 18.097], [7.092, 6.726, 16.102], [2.806, 10.177, 22.316], [6.311, 10.176, 22.314], [7.866, 9.126, 18.764], [4.558, 3.513, 21.837], [7.545, 4.305, 15.584], [6.311, 8.803, 23.784], [9.809, 8.802, 23.795], [8.07, 8.765, 21.832], [2.823, 6.166, 13.956], [2.806, 6.364, 23.844], [4.396, 2.71, 18.872], [4.559, 0.788, 22.028], [9.806, 4.922, 22.32], [8.058, 6.04, 22.024], [6.31, 1.111, 23.842], [2.763, 0.086, 20.154], [9.744, 8.238, 18.629], [4.558, 7.51, 23.416], [2.463, 6.596, 18.246], [1.05, 8.764, 21.832], [8.061, 3.515, 21.835], [9.847, 4.788, 20.253], [1.201, 7.854, 19.024], [6.472, 4.664, 17.87], [1.058, 0.791, 22.027], [2.805, 4.924, 22.322], [4.557, 6.038, 22.029], [8.196, 0.575, 19.518], [6.297, 5.296, 20.266], [6.31, 3.552, 23.79], [2.729, 5.018, 19.782], [8.061, 0.791, 22.024], [5.623, 4.713, 13.98], [9.817, 7.477, 16.868], [1.057, 3.513, 21.84], [2.804, 8.803, 23.784], [6.308, 6.362, 23.843], [8.061, 2.258, 23.418], [6.308, 4.924, 22.319], [5.588, 5.251, 16.027], [4.56, 8.763, 21.832], [7.287, 2.516, 19.278], [9.856, 9.948, 20.166], [3.72, 1.829, 16.891], [4.521, 6.894, 18.865], [6.253, 10.46, 20.191], [10.407, 10.056, 17.582], [8.06, 7.51, 23.415], [1.099, 5.2, 17.496], [9.804, 3.55, 23.794], [7.38, 2.806, 17.08], [9.122, 0.262, 15.94], [1.055, 7.511, 23.417], [4.397, 0.276, 17.859], [9.805, 6.359, 23.845], [9.809, 10.172, 22.318], [9.808, 1.107, 23.845], [1.056, 6.039, 22.029], [4.518, 0.904, 19.712], [10.12, 1.837, 19.507], [8.135, 0.966, 17.571], [8.748, 5.838, 16.797], [2.808, 3.553, 23.795], [1.058, 2.257, 23.422], [0.869, 3.715, 19.151], [8.576, 6.496, 10.817], [8.999, 3.974, 17.782], [8.332, 6.526, 18.854], [8.109, 9.389, 15.076], [7.32, 3.213, 12.411], [3.927, 4.989, 17.186], [9.747, 5.658, 14.972], [1.18, 5.432, 15.443], [4.376, 8.81, 11.312], [4.854, 0.627, 15.008], [4.237, 4.932, 12.419], [3.134, 8.978, 14.596], [6.005, 2.338, 14.164], [8.168, 4.999, 13.665], [6.481, 7.674, 19.62], [7.767, 1.748, 15.302], [2.53, 1.662, 15.334], [6.734, 8.144, 14.677], [2.348, 7.152, 16.264]]}, "structure_after_r2SCAN": {"cell_angstrom": [10.5, 10.5, 29.0], "elements": "O Si Si O O Si Si O O Si O O Si O O O O O Si O O O O O O O O O Si O O Si O O O Si Si O O O Si O O O Si O O Si O O Si Si Si O Si O O O O Si O O Si Si Si O Si Si O O O O Hf Hf O Hf Hf O O O Hf Hf O O O O O O O O O O Hf O O O Hf Hf Hf O O O O O O Hf O Hf O O O O O O O O O Hf Hf Hf O O O Hf O O O Hf O O Hf Hf Hf O O Hf O O Hf O O Hf O Hf Y O O O O O O O Sc Y O Y O Y Y Y O O Sc O", "tags": "10001011111010010011000010101010111011110000100001011100011010100010011012111211221212221212222112122111222112121122222121111112121121222211112211111111111111111111", "positions_angstrom": [[10.164, 10.497, 9.939], [2.773, 7.508, 6.036], [5.548, 6.995, 6.84], [3.584, 1.217, 7.781], [2.843, 1.331, 10.37], [3.217, 6.475, 8.547], [9.923, 5.36, 10.561], [4.098, 2.548, 12.466], [4.484, 9.92, 9.505], [4.395, 9.815, 13.775], [8.021, 2.509, 9.388], [2.497, 7.604, 7.636], [3.071, 1.399, 11.982], [8.548, 8.969, 5.878], [0.393, 4.509, 6.615], [8.532, 8.981, 11.474], [6.854, 7.806, 7.352], [10.115, 5.268, 8.978], [4.019, 0.903, 9.303], [2.33, 8.254, 11.916], [9.142, 8.653, 8.449], [6.147, 5.694, 6.079], [2.276, 0.732, 5.649], [8.913, 0.657, 7.416], [0.768, 6.005, 11.226], [10.33, 0.14, 5.271], [1.651, 1.666, 12.69], [8.212, 4.478, 7.322], [8.738, 10.379, 10.736], [4.796, 1.503, 5.499], [9.623, 3.847, 11.142], [2.027, 4.667, 6.569], [2.983, 6.754, 10.104], [8.722, 1.245, 11.622], [5.192, 2.038, 9.699], [0.05, 9.358, 8.869], [5.191, 3.624, 9.481], [3.756, -0.024, 12.4], [5.261, 8.59, 13.113], [7.581, 7.156, 13.041], [6.69, 4.342, 6.779], [7.545, 0.778, 5.155], [4.416, 7.71, 5.884], [2.776, 3.269, 6.159], [3.337, 7.506, 15.055], [5.593, 3.934, 7.922], [2.401, 5.958, 5.601], [9.656, 5.201, 7.431], [9.346, 6.672, 6.82], [5.507, 2.761, 15.998], [8.824, 0.057, 5.884], [1.533, 2.234, 14.232], [7.699, 7.566, 11.474], [0.802, 8.176, 9.685], [1.202, 10.078, 5.976], [2.55, 5.073, 8.057], [4.798, 6.534, 8.201], [6.315, 7.467, 10.71], [1.706, 3.876, 14.08], [6.364, 1.635, 5.912], [4.636, 4.618, 10.507], [6.475, 1.238, 7.494], [8.366, 2.74, 11.027], [3.366, 1.736, 6.266], [7.773, 1.135, 8.478], [0.888, 9.844, 7.567], [1.599, 7.396, 10.854], [8.456, 7.984, 7.144], [6.737, 3.186, 5.667], [10.717, 1.604, 14.861], [7.558, 0.008, 9.617], [1.851, 8.677, 5.383], [4.681, 4.714, 18.945], [4.546, 2.317, 23.115], [4.874, 7.118, 15.415], [8.025, 4.314, 19.309], [0.913, 0.418, 18.855], [2.795, 1.169, 23.539], [1.872, 1.966, 17.939], [7.215, 6.578, 15.545], [2.793, 10.234, 22.012], [6.298, 10.233, 22.01], [7.877, 9.069, 18.434], [4.546, 3.57, 21.533], [7.44, 4.205, 15.253], [6.298, 8.86, 23.48], [9.796, 8.859, 23.491], [8.057, 8.822, 21.529], [2.687, 6.388, 14.036], [2.794, 6.421, 23.54], [4.38, 2.708, 18.887], [4.546, 0.845, 21.724], [9.793, 4.979, 22.016], [8.045, 6.098, 21.72], [6.297, 1.168, 23.538], [2.744, 0.025, 19.838], [9.76, 8.224, 18.207], [4.545, 7.568, 23.112], [2.398, 6.534, 18.189], [1.038, 8.822, 21.529], [8.048, 3.572, 21.532], [9.798, 4.841, 19.936], [1.09, 7.738, 18.91], [6.5, 4.63, 17.617], [1.045, 0.849, 21.723], [2.792, 4.981, 22.018], [4.544, 6.095, 21.726], [8.183, 0.532, 19.21], [6.349, 5.308, 19.975], [6.297, 3.61, 23.486], [2.735, 5.011, 19.665], [8.048, 0.848, 21.72], [5.226, 4.589, 13.891], [9.981, 7.247, 16.546], [1.044, 3.57, 21.536], [2.791, 8.861, 23.48], [6.295, 6.42, 23.539], [8.048, 2.315, 23.114], [6.295, 4.982, 22.015], [5.561, 5.167, 15.819], [4.547, 8.82, 21.529], [7.264, 2.43, 18.952], [9.837, 9.916, 19.845], [3.673, 2.256, 16.866], [4.508, 6.774, 18.578], [6.244, 10.368, 19.869], [10.492, 10.016, 17.259], [8.047, 7.568, 23.111], [1.195, 5.097, 17.321], [9.791, 3.608, 23.49], [7.407, 2.693, 16.76], [9.282, 0.372, 15.599], [1.042, 7.569, 23.113], [4.361, 0.524, 17.488], [9.792, 6.416, 23.541], [9.796, 10.23, 22.014], [9.795, 1.164, 23.541], [1.043, 6.096, 21.725], [4.514, 0.81, 19.413], [10.045, 1.812, 19.273], [8.211, 0.878, 17.252], [8.724, 5.734, 16.523], [2.795, 3.61, 23.491], [1.045, 2.315, 23.118], [0.863, 3.666, 19.044], [8.661, 6.286, 10.993], [8.987, 3.902, 17.475], [8.301, 6.516, 18.471], [8.35, 9.379, 14.836], [7.267, 3.347, 12.036], [3.877, 4.558, 16.971], [9.822, 5.356, 14.742], [1.204, 5.524, 15.33], [4.495, 8.5, 11.065], [5.482, 0.282, 14.408], [3.422, 4.64, 12.816], [3.266, 9.098, 14.671], [6.051, 2.331, 13.854], [8.122, 5.08, 13.469], [6.553, 7.66, 19.415], [7.921, 1.742, 14.965], [2.865, 1.845, 15.106], [6.789, 8.252, 14.559], [2.357, 7.244, 16.312]]}, "run_times": ["melt and quench of 2 cells with the learned potential PET-MAD, 64 runs (164 atoms): 2,374 to 6,176 s each on 4 vCPUs (AMD EPYC, Intel Xeon).", "r²SCAN relaxation, 128 runs (164 atoms): 116 to 1,543 s each on 16 vCPUs (AMD EPYC, Intel Xeon).", "HSE06 single point, 4 runs (164 atoms): 417 to 856 s each on 16 vCPUs (AMD EPYC, Intel Xeon)."]}